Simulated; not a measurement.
{"formula": "CaBr2", "space_group": "Pnnm", "property": "the cohesive energy, and the share of it that comes from correlation", "method": {"name": "AFQMC on cohesion, starting from the crystal as relaxed in r²SCAN+rVV10", "program": "Our DFT code; VASP 6.6.1", "as_run": ["Our DFT code calculated the energy by auxiliary-field quantum Monte Carlo (AFQMC) for the structure that r²SCAN+rVV10 relaxed, in a supercell of 12 atoms at one k-point, with a basis made from PBEsol's orbitals. VASP carried it to the infinite crystal by the random-phase approximation (RPA) on Hartree–Fock orbitals."], "by_quantity": ["cohesive energy: AFQMC"], "in_general": "Auxiliary-field quantum Monte Carlo (AFQMC), without a constraint, in a supercell of up to 168 electrons, carried to the infinite crystal by Hartree–Fock and the random-phase approximation (RPA). It leaves out vibrations and spin–orbit coupling. Our DFT code does the random walk, with harder atomic datasets than a ground state's, at their own cutoff. VASP gives Hartree–Fock and the RPA. Our own scripts choose the supercells, extrapolate in the basis and the k-mesh, and add the parts.", "caveats": ["The error is judged from tests against measurements, the walk's noise and the supercell's shape."]}, "notes": ["Our DFT code calculated the energy by auxiliary-field quantum Monte Carlo (AFQMC) for the structure that r²SCAN+rVV10 relaxed, in a supercell of 12 atoms at one k-point, with a basis made from PBEsol's orbitals. VASP carried it to the infinite crystal by the random-phase approximation (RPA) on Hartree–Fock orbitals."], "caution": "Some of these results are doubtful; see the notes after them.", "values": {"cohesive_energy_by_AFQMC_in_eV_per_atom": 3.91, "correction_by_AFQMC_to_the_cohesive_energy_in_eV_per_atom": -0.11, "share_of_the_cohesive_energy_that_comes_from_correlation_in_%": 23}, "structure": {"cell": {"a": 6.497, "b": 6.896, "c": 4.299}, "sites": [["Ca", "2a", 0, 0, 0], ["Br", "4g", 0.2562, 0.3432, 0]], "relaxed_in": "r²SCAN+rVV10", "starting_structure": "a measured one from the Crystallography Open Database"}, "notes_on_the_results": {"notes": ["Cohesive energy by AFQMC: 3.91 ± 0.09 eV per atom, from free atoms that are calculated in the same way, without zero-point motion.", "r²SCAN+rVV10 itself gives 4.02 eV per atom, so the correction by AFQMC is −0.11 ± 0.09.", "That correction is under twice its error, so it doesn't quite settle whether the two methods disagree.", "On the same structure, Hartree–Fock gives 3.00 eV per atom, and with the RPA's correlation on its orbitals it gives 3.72. The walk adds 0.19 to that, since at a complete basis the RPA overstates the free atoms' correlation more than the crystal's. So correlation gives 23 ± 2% of the cohesive energy.", "All of these leave out spin–orbit coupling, which lowers a free atom of Br. That would make a measured cohesive energy lower by up to about 0.10 eV per atom, which the error doesn't include.", "The error is judged from tests against measurements, the walk's noise and the supercell's shape. Much of it cancels between two forms of one formula, whose corrections have differed by about 0.02 eV per atom in our runs. The walk had 286 orbitals, and was carried to a complete basis by walking with more for each electron in a cell of 6 atoms. The last part of that way is by a rule that we fitted on smaller crystals and free atoms. It adds 0.56 eV per atom to the walk's correction of the crystal's energy by the RPA, which the free atoms' calculated part largely cancels."], "on_the_method": {"uncertainty_of_the_calculation": {"cohesive energy": "0.09 eV per atom"}}}, "run_times": {"this_calculation": ["Our DFT code, PBEsol ground state (6 atoms, 12 k-points): 2 s on 4 vCPUs (AMD EPYC).", "Our DFT code, free-projection AFQMC energy with its PBEsol orbitals, 2 runs (1 k-point): 12 min (6 atoms, 44 correlated electrons, 264 orbitals, statistical error of 1.1 meV per atom) and 38 min (12 atoms, 88 correlated electrons, 286 orbitals, statistical error of 0.7 meV per atom) on 32 vCPUs (Intel Xeon).", "Our DFT code, free-projection AFQMC energy with its PBEsol orbitals (6 atoms, 1 k-point, 44 correlated electrons, 143 orbitals, statistical error of 0.7 meV per atom): 5.0 min on 16 vCPUs (Intel Xeon)."]}}